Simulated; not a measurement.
{"formula": "ZnNi(CN)4", "space_group": "P4_2/mcm", "property": "lattice thermal conductivity", "of": {"temperature_K": 600}, "method": {"name": "the phonons' Boltzmann equation with three-phonon, four-phonon and isotope scattering, and wave-like tunnelling between branches, on forces from r²SCAN", "program": "The DFT code, phono3py 4.13 and FourPhonon 1.3, with our own scripts for the force constants", "known_error": "In our tests near 300 K, some in PBEsol, crystals that were too anharmonic for this method or had imaginary modes came out at 0.3 to 4 times the measured value."}, "notes": ["The crystal is taken as perfectly ordered, and any mixing of its elements on one kind of site, as in a solid solution, would usually lower the conductivity, and greatly if their masses differ widely.", "Wavevectors q are in the reciprocal axes of the conventional cell.", "The remaining notes are on the crystal's structure and ground state.", "The gap in r²SCAN is typically 20 to 30% too narrow, by our tests."], "caution": "Some of these results are doubtful; see the notes after them.", "structure": {"cell": {"a": 5.231, "c": 12.982}, "sites": [["Zn", "2b", 0, 0, 0.25], ["Ni", "2c", 0.5, 0.5, 0], ["C", "8o", 0.3242, 0.3242, 0.0989], ["N", "8o", 0.2108, 0.2108, 0.1603]], "relaxed_in": "r²SCAN", "starting_structure": "a calculated one from the Open Quantum Materials Database"}, "values": {"conductivity_W_per_m_K": null}, "ground_state": {"method": "r²SCAN", "program": "dft", "energy_above_hull_meV_per_atom": 239, "magnetic_order": "none"}, "notes_on_the_results": {"notes": ["The conductivity isn't settled, since the calculation gives its phonons a mean width of 54.7% of their frequencies, counting none as over 100%, which is too wide for the method, whose limit is 8%. That width may be the method's error, since the crystal has stiff bonds, with phonons up to 2272 cm⁻¹, and where such bonds swing, as in a molecular ion, this method can overstate four-phonon scattering. Without four-phonon scattering, whose calculated rates are unsure once they are so high, the mean width would be 6.1%. The fitted force constants give no imaginary phonon.", "The solution itself came to 1.66 W/(m K), as a mean over directions. That and the figures below may be far off, and count as no values. In our tests, crystals that were too anharmonic mostly came out at 0.4 to 0.9 times their measured conductivities, but CuI at 4 times. The force constants were fitted to the forces in 64 randomly displaced supercells, with Born charges found by perturbation theory with r²SCAN.", "By direction, the solution came to 1.32 W/(m K) in the plane of a and b, and 2.33 along c.", "The heat capacity is 1.95 MJ/(m³ K). In displacements as large as classical thermal motion's, the cubic forces are 22% of the harmonic ones. The strongest bonds set that figure, which says little of a loosely held atom. Over all the modes, most of which carry little heat, the phonons' widths are on average 54.7% of their frequencies, and would be 6.1% without four-phonon scattering. Four-phonon collisions make 75% of the scattering of those that carry the heat.", "Half of the heat is carried by phonons below 71 cm⁻¹, and nine tenths below 176, in a spectrum that reaches 2272 and whose widest gap runs from 600 to 2226. Half is carried by free paths of over 0.53 nm, in modes that hold 2.7% of the heat capacity. Half is carried by phonons that are faster than 2.2 km/s, and half by those that live longer than 0.20 ps. These medians follow whichever modes still carry the heat, so more scattering can raise them.", "By frequency, in steps of 20 cm⁻¹ from zero, the shares of the heat are 14, 21, 7, 16, 10, 6, 5, 6, 7 and 4%, with 5% above 200. By branch, counted from the lowest at each wavevector, the first 6 carry 17, 13, 9, 3, 14 and 5%, and the other 54 together 40%.", "These are the 8 modes with the largest shares of the heat on this mesh of 405 wavevectors, each with its number of equivalent wavevectors, its frequency, speed and lifetime, and their joint share: branch 1 at q = (1/9, 0, 0), ×4, 6 cm⁻¹, 1.6 km/s, 5.5 ps, 2.4%; branch 3 at q = (0, 0, 1/5), ×2, 38 cm⁻¹, 7.4 km/s, 0.75 ps, 2.4%; branch 5 at q = (1/3, 1/9, 2/5), ×16, 67 cm⁻¹, 3.9 km/s, 0.40 ps, 2.3%; branch 3 at q = (1/9, 0, 0), ×4, 32 cm⁻¹, 3.7 km/s, 0.85 ps, 2.1%; branch 1 at q = (2/9, 1/9, 0), ×8, 22 cm⁻¹, 3.3 km/s, 0.82 ps, 1.9%; branch 5 at q = (4/9, 1/9, 2/5), ×16, 86 cm⁻¹, 4.5 km/s, 0.24 ps, 1.9%; branch 2 at q = (1/9, 0, 0), ×4, 17 cm⁻¹, 2.3 km/s, 1.9 ps, 1.8%; branch 1 at q = (1/9, 0, 2/5), ×8, 20 cm⁻¹, 1.8 km/s, 2.6 ps, 1.7%. The modes nearest Γ also stand for the longer waves that the mesh misses, so their shares, and those of the lowest frequencies, depend on the mesh. The four-phonon rates are sampled at random, so the lifetime and share of a mode that is scattered mostly that way can be far off.", "It would be 42% higher without four-phonon scattering, the same with one isotope of each element, and the same by relaxation times, which treat every collision as resisting the flow. Tunnelling between modes gives 92% of it, or 1.5 W/(m K), which is left out of the shares of the heat above. In grains of 100 nm, whose walls scatter every phonon, it is 1.65 W/(m K), or 99% as much. Of the heat in those grains, tunnelling aside, half is carried below 73 cm⁻¹ and nine tenths below 177, and the lowest three branches carry 37%. With the bulk crystal's tunnelling, the conductivity within such a grain is 1.32 W/(m K) along a, 1.32 along b and 2.33 along c. Tunnelling isn't calculated again for the mean values without four-phonon scattering, with one isotope of each element and in grains, but is held at 1.5 W/(m K).", "By the fitted force constants, the lowest optical mode at Γ is 54 cm⁻¹, moving the atoms mostly perpendicular to c, with 53% of its kinetic energy on Ni, 24% on C, 12% on Zn and 11% on N; and the lowest mode of the waves that double the cell, at Z, is 12 cm⁻¹, moving the atoms mostly perpendicular to c, with 37% of its kinetic energy on Zn, 28% on N, 18% on C and 16% on Ni. Under 40 cm⁻¹ the fit can be off by tens of cm⁻¹, and can hide a weak instability.", "At 600 K its phonons are strongly damped. Heat then also shifts their frequencies, which is left out, and can change the value by a third or more. The widths and the four-phonon share may be too high, and the conductivity too low, since the crystal has stiff bonds, with phonons up to 2272 cm⁻¹, and where such bonds swing, as in a molecular ion, this method can overstate four-phonon scattering.", "Its harmonic spectrum, by frozen waves, leaves it unsettled whether any mode is imaginary. The lowest came out at 3i cm⁻¹ at Z."]}, "run_times": {"this_property": ["Drawing of randomly displaced supercells: 2 s on 4 vCPUs (AMD EPYC).", "r²SCAN single point, 36 runs: from 14 s (60 atoms, 2 k-points) to 34 s (80 atoms, 2 k-points) on 4 vCPUs (AMD EPYC), summing to 14 min.", "r²SCAN single point, 32 runs: from 9 s (100 atoms, 2 k-points) to 27 s (100 atoms, 2×2×2 k-mesh) on 16 vCPUs, summing to 7.7 min.", "r²SCAN DFPT permittivity and Born charges with their ground state (20 atoms, 32 k-points, further k-points of its own for the field's response): 9 s on 16 vCPUs (AMD EPYC).", "phono3py and FourPhonon, phonon Boltzmann transport with three-phonon scattering and randomly sampled four-phonon processes, after a fit of force constants to given forces (20 atoms, 405 three-phonon q-points): 3.7 min on 16 vCPUs (AMD EPYC).", "Together these used 4.0 vCPU-hours."]}}